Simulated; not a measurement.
{"formula": "Sr3EuRhO6", "space_group": "R-3c", "property": "band gap", "method": {"name": "HSE06, without phonons or spin–orbit coupling", "program": "dft", "known_error": "We have no test on trivalent europium, whose empty 4f level may set the gap, and in our tests on three chalcogenides of divalent europium, whose gaps start from 4f levels, HSE06 was 1 to 1.5 eV narrower than the measured gap."}, "notes": ["HSE06 with spin–orbit coupling isn't set up here for magnets.", "Spin–orbit coupling, which is left out, splits a partly filled f shell, and may change this gap markedly.", "Coordinates of k are in the reciprocal axes of the conventional cell.", "The remaining notes are on the crystal's structure and ground state.", "r²SCAN puts Eu's filled 4f levels too high, which narrows the gap of a compound of divalent Eu or closes it, and its volume can be 5% too small. It also binds trivalent Eu too weakly, by about 0.6 eV for each Eu atom beyond its usual error, in our test against measurement.", "r²SCAN can choose the wrong magnetic order, or give one to a crystal that really has none."], "caution": "The crystal's structure or ground state is in some doubt; see the notes after the results.", "values": {"band_gap_eV": 2.37, "gap_type": "direct", "valence_top_at": "zone-boundary point k = (0.5, 0.5, 0)", "conduction_bottom_at": "zone-boundary point k = (0.5, 0.5, 0)", "least_direct_gap_eV": 2.37, "band_gap_with_spin_orbit_eV": null}, "structure": {"cell": {"a": 9.801, "c": 11.447}, "sites": [["Sr", "18e", 0.3695, 0, 0.25], ["Eu", "6a", 0, 0, 0.25], ["Rh", "6b", 0, 0, 0], ["O", "36f", 0.0247, 0.1819, 0.392]], "relaxed_in": "r²SCAN", "starting_structure": "a calculated one from the Materials Project"}, "ground_state": {"method": "r²SCAN", "program": "dft", "energy_above_hull_meV_per_atom": 0, "band_gap_eV": 0.39, "magnetic_order": "antiferromagnetic"}, "notes_on_the_results": {"notes": ["The conduction bands are as low at a point near k = (0, 0, 0.75), to within 0.01 eV.", "The remaining notes are on the crystal's structure and ground state.", "Its Eu has a moment of about 6 μB, which marks it as trivalent, or nearly so. The real trivalent ion has no moment in its ground state, since its orbital moment, which is left out here, cancels its spin. r²SCAN also puts its one empty majority-spin 4f level at or just above the Fermi level, which closes any real gap or makes it far too narrow."]}, "run_times": {"this_property": ["HSE06 single point with band energies (22 atoms, 3×3×3 k-mesh, bands at 5 k-points, spin-polarised): 94 s on 16 vCPUs (AMD EPYC)."]}}